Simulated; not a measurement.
{"material": "P6₃/mmc Ti₂AlC(0001) on Imm2 Cu₂GeTe₃(101)", "family": "joints between two conductors", "design": {"substrate": "Cu2GeTe3", "film": "Ti2AlC", "fit": 1}, "method": "One abrupt interface between two stoichiometric slabs in vacuum, at 0 K, with the film strained to the substrate. Indices are on the axes of each space group's standard setting. Each crystal was relaxed beforehand in r²SCAN+rVV10 in VASP. The learned potential PET-MAD ranked its faces and endings, and with D3 chose the arrangement, and but for magnetic metals and some other magnets set the film's thinning and inner displacements and each slab's far face, which DFT holds as they are. r²SCAN+rVV10 in our DFT code (PAW, 480 eV, dipole correction) relaxed up to 6 Å on each side of the interface, and the same atoms of each slab alone, for up to three pairs of endings. The values are those of the pair with the highest work of separation less the cost of its two cuts, which is the potential's less what the bare slabs gain in DFT.", "check_against_measurements": {"summary": "The works were compared with published values for 30 pairs. The 6 pairs of solid elements, whose values rest on estimated surface energies, were 0.27 J/m² off (root mean square), but the 24 of a metal on a carbide, nitride or boride, mostly measured as liquid drops and then raised by 28% (the median by which the solid metals' calculated surface energies exceed their liquids' measured surface tensions), were 1.3 J/m² too high on average, and their differences hardly beat predicting none (1.15 against 1.26 J/m²). The work functions of 41 faces, nearly all of elements, were 0.31 eV off, and 0.11 eV too low on average. Works between other compounds, and the distance, are unchecked. About a fifth of the library was added after this comparison: most of its magnets, ordered alloys and semimetals, every crystal of over 24 atoms, and those with Pr, Nd or a noble gas.", "properties": {"work of separation": {"bar": "missed, with an error in a change of 1.18 J/m², against a bar of 0.45 and 1.44 for predicting no change", "least_change_taken_as_resolved": "1.45 J/m²"}, "contact potential": {"bar": "missed, with an error in a change of 0.41 eV, against a bar of 0.30 and 0.82 for predicting no change", "least_change_taken_as_resolved": "0.45 eV"}}}, "warnings": ["Nothing tests how far the two crystals would react in time, or whether this interface could be grown. Other faces, endings or oxygen contents can give very different values."], "caution": "Some of these results are doubtful; see the notes after them.", "substrate": {"formula": "Cu2GeTe3", "space_group": "Imm2", "lattice_lengths_A": [4.28, 12.592, 5.886], "face": "(101)", "cells_in_the_ending": 1, "outer_planes_before_relaxing": "Cu₂Ge, Te₃ at 0.9 Å", "on_the_relaxed_bare_face": "each element's outermost atom lies at a depth of 0.0 Å for Ge, 1.1 Å for Cu and 1.3 Å for Te", "bare_work_function_eV": 4.62}, "film": {"formula": "Ti2AlC", "space_group": "P6_3/mmc", "lattice_lengths_A": [3.052, 3.052, 13.682], "face": "(0001)", "cells_in_the_ending": 1, "outer_planes_before_relaxing": "Ti, C at 1.1 Å, Ti at 2.3 Å", "on_the_relaxed_bare_face": "each element's outermost atom lies at a depth of 0.0 Å for Ti, 1.1 Å for C and 4.4 Å for Al", "note": "The lattice lengths are the unstrained crystal's, and the bare levels the strained film's.", "bare_work_function_eV": 4.69}, "fit": "16 cells of Ti₂AlC(0001) on 3 of Cu₂GeTe₃(101), with [1-210] along [010], in 137.5 Å² and 200 atoms; the film is strained by +3.2% and +3.1% in the plane and −1.5% along its normal", "values": {"work_of_separation_J_per_m2": 3.31, "shortest_distance_across_A": 2.57, "contact_potential_eV": 0.08}, "standard_errors": {}, "definitions": {"work_of_separation_J_per_m2": "The energy to part the interface into two relaxed slabs, with the film still strained.", "shortest_distance_across_A": "The shortest distance between an atom of the substrate and one of the film.", "contact_potential_eV": "The film's work function less the substrate's, on the bare faces that join."}, "search": ["the learned potential PET-MAD, with D3's dispersion, relaxed 32 placings of 2 pairs of endings, and has a work of separation of 3.50 J/m² for this one", "Cu₂GeTe₃ ends, before relaxing and in one cell of its face, in Cu₂Ge, Te₃ at 0.9 Å", "Ti₂AlC ends, before relaxing and in one cell of its face, in Ti, C at 1.1 Å, Ti at 2.3 Å"], "other_endings": [], "bonding": "shortest distance across 2.57 Å (Ti–Cu, the film's atom first); contacts within 1.17 times their covalent radii and 0.7 Å of both atoms' shortest: Ti–Cu 10.9 per nm² at 2.57–3.31 Å, Ti–Ge 6.5 per nm² at 2.69–3.25 Å, Ti–Te 19.6 per nm² at 2.69–3.31 Å", "structure": {"cell_A": [[10.902, 6.301, 0.0], [-10.914, 6.301, 0.0], [0.0, 0.0, 38.4]], "symbols": "Te Te Te Ge Cu Cu Te Te Te Ge Cu Cu Te Te Te Ge Cu Cu Te Te Te Ge Cu Cu Te Te Te Ge Cu Cu Te Te Te Ge Cu Cu Te Te Te Ge Cu Cu Te Te Te Ge Cu Cu Te Te Te Ge Cu Cu Te Te Te Ge Cu Cu Te Te Te Ge Cu Cu Te Te Te Ge Cu Cu Al Ti C Ti Al Ti C Ti Al Ti C Ti Al Ti C Ti Al Ti C Ti Al Ti C Ti Al Ti C Ti Al Ti C Ti Al Ti C Ti Al Ti C Ti Al Ti C Ti Al Ti C Ti Al Ti C Ti Al Ti C Ti Al Ti C Ti Al Ti C Ti Al Ti C Ti Al Ti C Ti Al Ti C Ti Al Ti C Ti Al Ti C Ti Al Ti C Ti Al Ti C Ti Al Ti C Ti Al Ti C Ti Al Ti C Ti Al Ti C Ti Al Ti C Ti Al Ti C Ti Al Ti C Ti Al Ti C Ti Al Ti C Ti", "substrate_atoms": 72, "positions_from_the_learned_potential_A": [[-0.05, 8.39, 7.37], [-7.23, 4.24, 7.37], [3.61, 6.35, 7.39], [1.21, 10.51, 8.18], [4.82, 8.44, 8.27], [1.2, 6.34, 8.27], [-6.15, 6.28, 10.83], [-2.38, 8.46, 10.83], [1.15, 10.6, 10.92], [2.43, 8.38, 11.66], [-1.25, 6.38, 11.75], [-4.91, 4.27, 11.75], [-1.17, 10.55, 14.36], [-8.34, 6.4, 14.23], [2.27, 8.53, 14.3], [-10.71, 6.33, 15.26], [-7.26, 4.25, 15.03], [-0.17, 8.35, 15.24], [0.91, 9.43, 17.67], [-7.36, 7.7, 17.67], [0.59, 2.75, 17.69], [-10.16, 6.13, 17.79], [-1.39, 11.36, 17.57], [-5.02, 8.31, 17.83], [3.59, 2.08, 7.37], [7.31, 4.24, 7.37], [-3.66, 6.35, 7.39], [4.85, 4.21, 8.18], [-2.45, 8.44, 8.27], [-6.07, 6.34, 8.27], [8.4, 6.28, 10.83], [1.27, 2.16, 10.83], [4.79, 4.3, 10.92], [-4.84, 8.38, 11.66], [-8.52, 6.38, 11.75], [-1.28, 10.57, 11.75], [2.36, 4.34, 14.38], [6.04, 6.37, 14.27], [-4.93, 8.55, 14.33], [3.64, 6.51, 15.42], [7.3, 4.32, 15.08], [3.56, 2.28, 15.17], [5.35, 4.8, 17.64], [8.55, 7.38, 17.72], [-6.93, 4.46, 17.67], [5.54, 7.72, 17.83], [2.95, 3.94, 17.41], [-4.49, 3.56, 17.75], [7.22, 8.39, 7.37], [0.04, 4.24, 7.37], [-0.02, 0.05, 7.39], [-2.42, 4.21, 8.18], [1.19, 2.14, 8.27], [8.48, 6.34, 8.27], [1.12, 6.28, 10.83], [4.89, 8.46, 10.83], [-2.48, 4.3, 10.92], [-1.2, 2.08, 11.66], [6.02, 6.38, 11.75], [2.36, 4.27, 11.75], [-4.83, 4.17, 14.3], [-1.39, 6.34, 14.3], [-1.37, 2.07, 14.36], [-3.86, 6.35, 15.45], [-0.12, 4.21, 14.76], [6.43, 8.39, 15.72], [-2.14, 4.62, 17.71], [1.35, 5.99, 17.7], [-2.83, 9.35, 17.54], [-1.04, 7.44, 17.5], [-4.39, 6.02, 17.8], [3.22, 7.75, 17.62], [-7.31, 4.58, 31.03], [4.5, 9.3, 28.84], [2.68, 9.3, 27.7], [-7.32, 4.57, 26.58], [4.49, 9.3, 24.36], [-7.31, 4.58, 22.13], [2.69, 9.3, 20.99], [4.53, 9.26, 19.92], [-7.32, 7.73, 31.03], [-6.41, 6.15, 28.84], [-8.23, 6.15, 27.7], [-7.32, 7.72, 26.58], [-6.41, 6.15, 24.36], [-7.31, 7.72, 22.13], [-8.19, 6.15, 20.98], [-6.33, 6.17, 19.86], [3.59, 4.58, 31.03], [4.5, 3.0, 28.84], [2.68, 3.0, 27.7], [3.59, 4.57, 26.58], [4.5, 3.0, 24.36], [3.58, 4.58, 22.13], [2.68, 2.97, 21.0], [4.49, 3.03, 19.9], [3.59, 7.73, 31.03], [4.5, 6.15, 28.84], [2.68, 6.15, 27.7], [3.59, 7.72, 26.58], [4.5, 6.15, 24.36], [3.56, 7.72, 22.16], [2.67, 6.14, 21.0], [4.52, 6.2, 19.9], [-4.59, 6.16, 31.03], [-3.68, 4.57, 28.84], [-5.5, 4.57, 27.7], [-4.59, 6.15, 26.58], [-3.68, 4.57, 24.36], [-4.59, 6.17, 22.16], [-5.5, 4.58, 21.04], [-3.67, 4.61, 20.0], [-4.59, 9.31, 31.03], [-3.68, 7.72, 28.84], [-5.5, 7.72, 27.7], [-4.59, 9.3, 26.58], [-3.68, 7.72, 24.36], [-4.6, 9.31, 22.15], [-5.48, 7.75, 21.0], [-3.63, 7.72, 19.94], [6.32, 6.16, 31.03], [7.23, 4.57, 28.84], [5.41, 4.57, 27.7], [6.32, 6.15, 26.58], [7.23, 4.57, 24.36], [6.31, 6.13, 22.17], [5.41, 4.58, 21.04], [7.21, 4.55, 19.89], [-4.58, 3.0, 31.03], [7.22, 7.72, 28.84], [5.41, 7.72, 27.7], [-4.59, 3.0, 26.58], [7.22, 7.72, 24.36], [-4.61, 3.01, 22.2], [5.39, 7.72, 21.12], [7.17, 7.75, 20.0], [-1.86, 7.73, 31.03], [-0.95, 6.15, 28.84], [-2.77, 6.15, 27.7], [-1.87, 7.72, 26.58], [-0.96, 6.15, 24.36], [-1.85, 7.73, 22.14], [-2.74, 6.16, 21.04], [-0.94, 6.14, 19.87], [-1.86, 10.88, 31.03], [-0.96, 9.3, 28.84], [-2.78, 9.3, 27.7], [-1.87, 10.87, 26.58], [-0.96, 9.3, 24.36], [-1.86, 10.87, 22.14], [-2.77, 9.31, 21.03], [-0.96, 9.29, 19.86], [-1.86, 1.43, 31.03], [9.95, 6.15, 28.84], [8.14, 6.15, 27.7], [-1.86, 1.42, 26.58], [9.95, 6.15, 24.36], [-1.87, 1.42, 22.17], [8.11, 6.14, 21.03], [9.94, 6.16, 19.94], [-1.86, 4.58, 31.03], [-0.95, 3.0, 28.84], [-2.77, 3.0, 27.7], [-1.86, 4.57, 26.58], [-0.95, 3.0, 24.36], [-1.85, 4.58, 22.16], [-2.79, 3.0, 21.06], [-1.02, 2.98, 19.89], [0.86, 9.31, 31.03], [1.77, 7.72, 28.84], [-0.05, 7.72, 27.7], [0.86, 9.3, 26.58], [1.77, 7.72, 24.36], [0.86, 9.31, 22.13], [-0.04, 7.73, 20.99], [1.76, 7.73, 19.9], [-10.04, 6.16, 31.03], [1.77, 10.87, 28.84], [-0.05, 10.87, 27.7], [-10.04, 6.15, 26.58], [1.77, 10.87, 24.36], [-10.03, 6.14, 22.14], [-0.04, 10.87, 20.99], [1.8, 10.9, 19.87], [0.87, 3.0, 31.03], [1.78, 1.42, 28.84], [-0.04, 1.42, 27.7], [0.87, 3.0, 26.58], [1.78, 1.42, 24.36], [0.85, 2.98, 22.14], [-0.06, 1.42, 21.01], [1.76, 1.39, 19.86], [0.87, 6.16, 31.03], [1.77, 4.57, 28.84], [-0.04, 4.57, 27.7], [0.86, 6.15, 26.58], [1.77, 4.57, 24.36], [0.86, 6.14, 22.14], [-0.06, 4.55, 20.99], [1.73, 4.52, 19.93]], "relaxed_positions_A": [[-0.05, 8.39, 7.37], [-7.23, 4.24, 7.37], [3.61, 6.35, 7.39], [1.21, 10.51, 8.18], [4.82, 8.44, 8.27], [1.2, 6.34, 8.27], [-6.15, 6.28, 10.83], [-2.38, 8.46, 10.83], [1.15, 10.6, 10.92], [2.43, 8.38, 11.66], [-1.25, 6.38, 11.75], [-4.91, 4.27, 11.75], [-1.17, 10.47, 14.3], [-8.38, 6.39, 14.24], [2.22, 8.55, 14.31], [-10.75, 6.27, 15.29], [-7.3, 4.27, 15.08], [-0.28, 8.29, 15.35], [0.85, 9.38, 17.72], [-7.32, 7.72, 17.74], [0.53, 2.64, 17.78], [-9.89, 6.22, 17.82], [-1.0, 11.26, 17.79], [-4.95, 8.3, 17.88], [3.59, 2.08, 7.37], [7.31, 4.24, 7.37], [-3.66, 6.35, 7.39], [4.85, 4.21, 8.18], [-2.45, 8.44, 8.27], [-6.07, 6.34, 8.27], [8.4, 6.28, 10.83], [1.27, 2.16, 10.83], [4.79, 4.3, 10.92], [-4.84, 8.38, 11.66], [-8.52, 6.38, 11.75], [-1.28, 10.57, 11.75], [2.32, 4.35, 14.35], [6.0, 6.38, 14.29], [-4.94, 8.53, 14.33], [3.58, 6.54, 15.37], [7.31, 4.31, 14.94], [3.53, 2.24, 15.13], [4.84, 4.7, 17.8], [8.57, 7.16, 17.85], [-6.92, 4.47, 17.74], [5.62, 7.71, 17.91], [2.58, 3.82, 16.91], [-4.51, 3.58, 17.8], [7.22, 8.39, 7.37], [0.04, 4.24, 7.37], [-0.02, 0.05, 7.39], [-2.42, 4.21, 8.18], [1.19, 2.14, 8.27], [8.48, 6.34, 8.27], [1.12, 6.28, 10.83], [4.89, 8.46, 10.83], [-2.48, 4.3, 10.92], [-1.2, 2.08, 11.66], [6.02, 6.38, 11.75], [2.36, 4.27, 11.75], [-4.89, 4.17, 14.29], [-1.41, 6.32, 14.26], [-1.4, 2.03, 14.38], [-3.83, 6.32, 15.44], [-0.18, 4.18, 14.65], [6.34, 8.42, 15.74], [-2.14, 4.52, 17.76], [1.09, 6.02, 17.75], [-2.99, 9.73, 17.54], [-1.37, 7.61, 17.63], [-4.22, 6.07, 17.84], [3.33, 7.22, 17.74], [-7.28, 4.62, 31.13], [4.53, 9.34, 28.94], [2.71, 9.34, 27.8], [-7.28, 4.61, 26.67], [4.53, 9.34, 24.46], [-7.28, 4.62, 22.21], [2.72, 9.34, 21.05], [4.56, 9.3, 19.99], [-7.28, 7.77, 31.13], [-6.38, 6.19, 28.94], [-8.19, 6.19, 27.8], [-7.29, 7.76, 26.67], [-6.38, 6.19, 24.46], [-7.27, 7.74, 22.21], [-8.16, 6.18, 21.05], [-6.28, 6.2, 19.92], [3.63, 4.62, 31.13], [4.53, 3.04, 28.94], [2.72, 3.04, 27.8], [3.62, 4.61, 26.67], [4.53, 3.04, 24.46], [3.62, 4.61, 22.21], [2.73, 3.02, 21.06], [4.54, 3.03, 20.0], [3.62, 7.77, 31.13], [4.53, 6.19, 28.94], [2.71, 6.19, 27.8], [3.62, 7.76, 26.67], [4.53, 6.19, 24.46], [3.59, 7.77, 22.23], [2.71, 6.17, 21.07], [4.56, 6.25, 20.03], [-4.56, 6.2, 31.13], [-3.65, 4.61, 28.94], [-5.47, 4.61, 27.8], [-4.56, 6.19, 26.67], [-3.65, 4.61, 24.46], [-4.56, 6.21, 22.24], [-5.47, 4.62, 21.11], [-3.66, 4.63, 20.06], [-4.56, 9.35, 31.13], [-3.65, 7.76, 28.94], [-5.47, 7.76, 27.8], [-4.56, 9.34, 26.67], [-3.65, 7.77, 24.46], [-4.55, 9.34, 22.22], [-5.44, 7.77, 21.09], [-3.6, 7.75, 19.99], [6.35, 6.2, 31.13], [7.26, 4.61, 28.94], [5.44, 4.61, 27.8], [6.35, 6.19, 26.67], [7.26, 4.61, 24.46], [6.35, 6.18, 22.26], [5.45, 4.62, 21.13], [7.25, 4.66, 19.97], [-4.55, 3.05, 31.13], [7.26, 7.76, 28.94], [5.44, 7.76, 27.8], [-4.56, 3.04, 26.67], [7.26, 7.77, 24.46], [-4.58, 3.06, 22.27], [5.42, 7.77, 21.21], [7.2, 7.78, 20.08], [-1.83, 7.77, 31.13], [-0.92, 6.19, 28.94], [-2.74, 6.19, 27.8], [-1.83, 7.76, 26.67], [-0.92, 6.19, 24.46], [-1.81, 7.77, 22.21], [-2.72, 6.2, 21.1], [-0.93, 6.17, 19.92], [-1.83, 10.92, 31.13], [-0.93, 9.34, 28.94], [-2.74, 9.34, 27.8], [-1.84, 10.92, 26.67], [-0.93, 9.34, 24.46], [-1.83, 10.9, 22.22], [-2.75, 9.36, 21.07], [-0.95, 9.35, 19.94], [-1.82, 1.47, 31.13], [9.98, 6.19, 28.94], [8.17, 6.19, 27.8], [-1.83, 1.46, 26.67], [9.98, 6.19, 24.46], [-1.83, 1.47, 22.27], [8.17, 6.2, 21.15], [9.99, 6.21, 20.06], [-1.83, 4.62, 31.13], [-0.92, 3.04, 28.94], [-2.74, 3.04, 27.8], [-1.83, 4.61, 26.67], [-0.92, 3.04, 24.46], [-1.8, 4.63, 22.23], [-2.76, 3.04, 21.14], [-1.0, 3.01, 19.99], [0.9, 9.35, 31.13], [1.8, 7.76, 28.94], [-0.01, 7.76, 27.8], [0.89, 9.34, 26.67], [1.8, 7.77, 24.46], [0.9, 9.35, 22.19], [-0.01, 7.77, 21.04], [1.81, 7.76, 19.94], [-10.01, 6.2, 31.13], [1.8, 10.92, 28.94], [-0.02, 10.92, 27.8], [-10.01, 6.19, 26.67], [1.8, 10.92, 24.46], [-9.98, 6.18, 22.23], [-0.0, 10.91, 21.09], [1.81, 10.93, 19.94], [0.9, 3.05, 31.13], [1.81, 1.46, 28.94], [-0.01, 1.46, 27.8], [0.9, 3.04, 26.67], [1.81, 1.46, 24.46], [0.9, 3.04, 22.21], [-0.01, 1.46, 21.12], [1.82, 1.44, 19.98], [0.9, 6.2, 31.13], [1.81, 4.61, 28.94], [-0.01, 4.61, 27.8], [0.9, 6.19, 26.67], [1.8, 4.61, 24.46], [0.88, 6.18, 22.18], [-0.01, 4.59, 21.04], [1.79, 4.57, 19.94]], "largest_force_eV_per_A": 0.065}, "notes_on_the_results": {"warnings": ["The joined cell has rearranged, moving an atom of Te in Cu₂GeTe₃ by 4.5 Å, and another search could end elsewhere.", "The crystals have begun to react or mix, and the values include that. These atoms have lost at least half of their shortest bonds to their own crystal, and are bonded to the other: 1 Te of Cu₂GeTe₃ (from Ge to Ti) and 1 Te of Cu₂GeTe₃ (from Cu to Ti)."]}, "run_times": ["structure search with the learned potential PET-MAD and D3 (200 atoms): 438 s on 16 vCPUs (AMD EPYC).", "r²SCAN+rVV10 relaxation of a slab in our DFT code, 3 runs (72 to 200 atoms): 40 to 1,226 s each on 16 vCPUs (AMD EPYC).", "r²SCAN+rVV10 single point of a slab in our DFT code (200 atoms): 390 s on 60 vCPUs (AMD EPYC).", "r²SCAN+rVV10 single point of a slab in our DFT code, 2 runs (72 to 128 atoms): 64 to 175 s each on 16 vCPUs (AMD EPYC)."]}